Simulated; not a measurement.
{"formula": "SrMgAg2Ge", "space_group": "Imm2", "property": "orbital make-up of the electronic states", "method": {"name": "r²SCAN, with Löwdin's projections of the states", "program": "our DFT code", "known_error": "In our tests on 61 crystals, our DFT code and VASP agreed within 0.05 eV on a centre and 1 point on a share nine times in ten, but another choice of orbitals often changes a share by 10 to 60% of itself, and typically moves a centre by 0.1 eV, or by 0.3 for an early metal's d and 0.7 for a metal's p."}, "notes": ["Our DFT code projects the states on free atoms' orbitals, made orthogonal by Löwdin's method, and our own script averages over energy, so counts and shares are approximate.", "A shell's centre is the mean energy of the middle 80% of its filled states, over all its element's atoms, and its marks are the means around their 10% and 90% points. Its count includes its share of the bonds, so a formally empty shell has one too.", "Energies are from the Fermi level, and states are counted down to −12 eV, or −17 for Ge 4s and Ge 4p. A shell may have gaps between its marks, so its centre is a mean and needn't be a level. Weight in a distant band can pull a mark far out, and the centre too.", "Densities of states are of both spins, and are converged to about 5%, except beside narrow peaks and in dips. Those at the Fermi level are averaged over about 0.1 eV, so beside a steep edge they take in its tail.", "The rest of the states lies in shells that aren't named, such as most elements' outer s, or in no orbital, as between the atoms. Most metals' empty p shells aren't projected on, so their neighbours' counts and shares take in part of that weight.", "The empty d shell of Sr is projected on for the shares, and not for the counts.", "The d shell of Sr is wide enough to take in part of the neighbours' states, so its weight at the Fermi level can be too high."], "values": {"filled_shells": {"Ag 4d": {"electrons_per_atom": 9.9, "centre_eV": -4.95, "lower_mark_eV": -5.5, "upper_mark_eV": -4.0}, "Ge 4s": {"electrons_per_atom": 1.7, "centre_eV": -8.26, "lower_mark_eV": -9.2, "upper_mark_eV": -2.9}, "Ge 4p": {"electrons_per_atom": 4.0, "centre_eV": -2.02, "lower_mark_eV": -5.1, "upper_mark_eV": -0.3}}, "states_at_the_fermi_level_per_eV_per_atom": 0.43, "mean_states_per_eV_per_atom_in_ranges_from_the_fermi_level": {"−1.5 to 0 eV": 0.46, "−0.3 to 0 eV": 0.48, "0 to 0.3 eV": 0.38, "0 to 1.5 eV": 0.33}, "shares_at_the_fermi_level_percent": {"Ge 4p": 35, "Sr 4d": 27, "Ag 4d": 6, "Ge 4s": 2, "the rest": 31}, "states_at_the_fermi_level_per_eV_per_atom_of_its_element": {"Sr 4d": 0.58, "Ag 4d": 0.063, "Ge 4s": 0.035, "Ge 4p": 0.75}}, "structure": {"cell": {"a": 4.486, "b": 4.456, "c": 11.56}, "sites": [["Sr", "2a", 0, 0, 0], ["Mg", "2b", 0, 0.5, 0.2625], ["Ag", "2a", 0, 0, 0.6171], ["Ag", "2b", 0, 0.5, 0.7712], ["Ge", "2a", 0, 0, 0.3934]], "relaxed_in": "r²SCAN", "starting_structure": "a calculated one from the Alexandria database"}, "ground_state": {"method": "r²SCAN", "program": "our DFT code", "energy_above_hull_meV_per_atom": 78, "magnetic_order": "none"}, "notes_on_the_results": {"notes": ["Within 1.5 eV of the Fermi level the density of states, per eV and atom and averaged over about 0.1 eV, is highest (0.55) at −1.00 eV. It stays above half of that from −2.68 to +1.28 eV, which reaches beyond those 1.5 eV. Within 1.5 eV of the Fermi level it is lowest (0.25) at +1.40 eV."]}, "run_times": {"this_property": ["Our DFT code, r²SCAN single point with density of states, 2 runs (5 atoms, 9×9×9 k-mesh, 16×16×16 k-mesh for the density of states): 42 to 44 s each on 16 vCPUs (Intel Xeon).", "Of these, the runs added for the analysis of the shells (methods run: r²SCAN) used 12 vCPU-minutes.", "Of these, the runs added for the analysis of the Fermi level (methods run: r²SCAN) used 11 vCPU-minutes.", "A calculation may also rest on runs that weren't added for it."]}}